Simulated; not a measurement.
{"property": "adsorption energy beyond DFT", "adsorbate": "H2S", "adsorbate_name": "hydrogen sulfide", "adsorbate_formula": "H2S", "surface": "bare bixbyite In₂O₃(111)", "series": ["Adsorption of the hydrides of Si, P, S and Cl on bare bixbyite In₂O₃(111), changing the element", "Adsorption of H2S on bare oxides, changing the oxide", "Adsorption of H2S on bixbyite In₂O₃(111), changing how the surface is ended"], "definition": "The energy of the slab with one adsorbate, less those of the relaxed clean slab and the free adsorbate, so that a negative one means binding. It has no zero-point, thermal or spin–orbit term.", "slab": "The slab was cut from the bulk crystal, with 3 trilayers, of which the lowest is held. Its back is bare and relaxed. Its cell has 72 O and 48 In, and one adsorbate on one side, which is 0.56 per nm².", "structures": "A value beyond DFT is from single points on r²SCAN+rVV10's lattice and structures, and not at its own minimum. The structure with the adsorbate is the lowest found in which it stays whole, from poses that learned potentials proposed. Its S is bonded to 1 In of the surface. It donates 1 hydrogen bond.", "methods": {"RPA": "Exact exchange and the RPA's correlation on PBEsol's orbitals, with PAW, cutoffs of 570 eV for the orbitals and 200 eV for the response, and the DFT code's own corrections for that cutoff and for the mesh. It takes the whole slab, without spin, in a cell 20 Å high, with the Γ point, and the free adsorbate in a box. rSE adds renormalised single excitations.", "the functionals": "Plane-wave PAW DFT, with a dipole correction and Gaussian smearing of 0.01 eV, extrapolated to none. r²SCAN+rVV10 relaxed the slabs at a cutoff of 570 eV with the Γ point. rev-vdW-DF2, RPBE-D3, HSE06-D3 and ωB97M-V are self-consistent single points on those structures, at 510 eV (570 for ωB97M-V). D3 is the dftd3 library's, with zero damping for RPBE and Becke–Johnson damping for HSE06. The free adsorbate is in a box, at Γ. The DFT code's cutoffs are the middle of a smooth edge, and its single points have its search for lower electronic states. The slab's runs have no spin, and that with the adsorbate was tested for a magnetic state."}, "known_errors": {"beyond DFT": "Against 25 measured energies of small molecules on bare MgO, TiO₂ and ZnO, RPA+rSE erred by 0.15 eV (24%) on average, nearly all by binding too strongly, which met our marks; RPA erred by 0.09 eV (15%) on average, which met our marks; r²SCAN+rVV10 erred by 0.12 eV (20%) in the same cases. In 76 adsorptions on covalent faces, mostly weak ones (with a median of 0.4 eV), correcting a cluster to CCSD(T) moved RPA+rSE by 0.03 eV (6%) on average, and the RPA alone lay 0.09 eV (17%) from the result. In tests of convergence alone, a finer mesh or a higher response cutoff moved the RPA by 0.01 eV (1%) on average.", "the functionals": "Against 25 measured energies of small molecules on bare MgO, TiO₂ and ZnO, r²SCAN+rVV10 passed our check. It missed them by 0.12 eV on average (20% of their mean), always binding too strongly, and changes between like cases by 0.08 eV (23%). The other methods' errors in the energies were 9% in rev-vdW-DF2, 17% in RPBE-D3, 24% in HSE06-D3 and 19% in ωB97M-V. None of those adsorbates had S, so this case counts as unchecked. In 76 adsorptions of molecules on silicon and, less often, its oxide and nitride, mostly weak ones, the mean differences from our values corrected to CCSD(T) were 8% (0.05 eV) for r²SCAN+rVV10, 10% for rev-vdW-DF2, 12% for ωB97M-V, 15% for RPBE-D3 and 17% for HSE06-D3. In 70 random cases, two searches that were at least as thorough as this one differed by over 0.05 eV in five (by up to 1.2 eV, or about 50%), and in a sixth only one of them found a minimum with the molecule whole. So a lower structure is missed in a few per cent or more. In 25 cases, 1.3 to 2 times the area moved the energy by 0.02 eV on average (1%), and 0.19 at most. In 27 cases on nine crystalline faces, a slab half as thick again moved it by 0.01 eV on average (1%) and 0.08 at most, but on rutile TiO₂(110) the thickness moved it by up to 0.3 eV (12%)."}, "notes": ["In r²SCAN+rVV10 the search also met a lower product of a reaction, so the whole adsorbate is at best metastable."], "adsorption_energy_eV": {"RPA+rSE": -0.62, "RPA": -0.51, "r²SCAN+rVV10": -0.71, "rev-vdW-DF2": -0.6, "RPBE-D3": -0.55, "HSE06-D3": -0.72, "ωB97M-V": -0.64}, "agreement": "All the methods agree on the sign.", "parts_of_RPA+rSE_eV": {"without_correlation": 0.1, "RPA_correlation": -0.61, "single_excitations": -0.11}, "structure": {"about": "In Å, from the slab's nearest atom, with z along the outward normal.", "cell_ang": [[14.324, 0.0, 0.0], [-7.162, 12.405, 0.0], [0.0, 0.0, 25.0]], "adsorbate": ["S -1.68 1.75 2.20", "H -2.65 0.81 2.16", "H -0.72 0.81 2.02"], "nearest_atoms_of_the_slab": ["O 0.00 0.00 0.00", "O -3.46 -0.01 0.04", "In -1.69 1.16 -0.55", "O 0.04 2.61 -0.90", "In -5.06 1.35 -0.38", "In 1.60 1.06 -0.86", "O -3.23 2.52 -1.13", "In -3.45 -2.10 -0.38", "In 0.40 -2.01 -0.61", "O -1.50 -2.71 0.13"]}, "run_times": ["the RPA on PBEsol's orbitals, in the DFT code, 3 runs (3 to 123 atoms): 19 to 88 s each on one H200."]}